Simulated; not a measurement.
{"formula": "WS2", "space_group": "P6_3/mmc", "property": "point defect", "of": {"defect": "O on S's site"}, "method": {"name": "HSE06 supercell at one k-point, with the atoms relaxed from where r²SCAN+rVV10 left them after a search in PBEsol, and corrected for its size, with r²SCAN+rVV10's changes of energy in a larger supercell of 114 atoms", "program": "VASP 6.6.1, with our DFT code for the band gap and the permittivities, and pydefect 0.10.1 for the correction", "known_error": "This sort of defect wasn't checked systematically, but donors' levels deeper than 0.1 eV were 0.3 eV from measured ones on average, and anion vacancies' 0.5 eV; those tests had no larger supercell and no relaxation in the hybrid."}, "notes": ["Charges from +2 to −2 were calculated, in a supercell of 54 atoms whose images lie 9.5 Å apart. There, at one mean-value k-point, away from Γ, VASP relaxed 14 defect structures with PBEsol, and then, with r²SCAN+rVV10, the best at each charge that the defect held. A relaxation stops, often at its first step in the second functional, once it is predicted to gain under 4 meV more in the first or 8 meV in the second, and that gain is counted. One that runs out of steps may have up to 50 meV left. The size correction (after Kumagai and Oba) uses a static permittivity of 5.4 to 13.3 by axis.", "An electron that might trap itself beside it wasn't sought. Only the nearest neighbours are listed, so longer bonds may be left out.", "The remaining notes are on the crystal's structure and ground state.", "The gap in r²SCAN+rVV10 is typically 20 to 30% too narrow, by our tests."], "structure": {"cell": {"a": 3.17, "c": 12.492}, "sites": [["W", "2c", "1/3", "2/3", 0.25], ["S", "4f", "1/3", "2/3", 0.6249]], "relaxed_in": "r²SCAN+rVV10", "starting_structure": "a measured one from the Crystallography Open Database"}, "values": {"host_band_gap_eV": 1.59, "stable_charges": [0], "transition_levels": []}, "ground_state": {"method": "r²SCAN+rVV10", "program": "our DFT code", "energy_above_hull_meV_per_atom": 0, "magnetic_order": "none"}, "notes_on_the_results": {"notes": ["VASP then relaxed the perfect cell and one of the defect's structures in HSE06, on the same lattice but without dispersion forces. The perfect cell's atoms moved by up to 0.02 Å, which gained 0.14 eV, and the defect's structures were given the same moves beforehand. The valence-band top is the perfect cell's highest level, moved by r²SCAN's step from its k-point to the true top. The gap of 1.59 eV is HSE06's by our DFT code on r²SCAN's structure, plus the 0.01 eV by which relaxing widened it at the cell's k-point. These values leave out spin–orbit coupling, which narrows the ground state's gap by 0.05 eV.", "With r²SCAN+rVV10, VASP also relaxed the states that are stable or nearly so in a larger supercell, of 114 atoms whose images lie 13.8 Å apart, and corrected them likewise. That changed their energies by −0.03 eV at 0. HSE06 wasn't run in that cell, and its energies at those charges are given the same changes.", "The defect is neutral at every Fermi level, with no level found in the gap. No positive state was found to be stable in the gap. No negative state was found to be stable in the gap.", "Counting from the valence-band top, the study from r²SCAN+rVV10's energies, in HSE06's gap of 1.58 eV on r²SCAN's structure, has no level in the gap.", "At a charge of 0, it has 3 W at 2.07 Å, where S had 3 W at 2.39 Å, and lies 0.5 Å off the site.", "The defect's own relaxation in HSE06 gained 0.00 eV at 0."]}, "run_times": {"this_property": ["Our DFT code, r²SCAN single point, 2 runs (6 atoms): 5 s (98 k-points) and 5 s (432 k-points) on 4 vCPUs (AMD EPYC).", "Our DFT code, r²SCAN single point with band energies, 4 runs (6 atoms): from 4 s (98 k-points, bands at 7 k-points) to 5 s (98 k-points, bands at 21 k-points) on 4 vCPUs (AMD EPYC), summing to 18 s.", "Our DFT code, HSE06 single point with band energies (6 atoms, 243 k-points, bands at 4 k-points): 33 s on 16 vCPUs (AMD EPYC).", "Our DFT code, r²SCAN DFPT Γ-point phonons, permittivity and Born charges with their ground state (6 atoms, 243 k-points, 243-point k-mesh for the density and further k-points of its own for the field's response): 18 s on 16 vCPUs (AMD EPYC).", "pydefect, finite-size charge corrections, 13 runs: 2 to 3 s each on 4 vCPUs (AMD EPYC), summing to 32 s.", "Its runs, timed or not, include those on the perfect crystal, and the semilocal search for the defect's structures."]}}